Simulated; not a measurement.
{"formula": "ZrSnS4", "space_group": "Pmn2_1", "property": "relaxed structure and formation energy", "method": {"name": "r²SCAN+rVV10", "program": "dft", "known_error": "On layered crystals in our tests, it missed measured formation enthalpies by 0.08 eV per atom and volumes by 1.9% on average. Its competing phases and elements may have used any of our builds. Put on one zero, their energies agreed within 0.13 meV per atom in nine of ten, but about one magnetic run in fifty ended in another state."}, "notes": ["A learned potential took the relaxation's first steps, and DFT finished it. No distortion of lower symmetry was looked for, except any that an order of spins or orbitals brings, so the crystal may be unstable against one.", "The values with spin–orbit coupling rest on a further run, with no atom moved. All the others leave it out.", "The hull is built from a list of measured and predicted phases of these elements, in the same method. Most of those were relaxed by a learned potential and then loosely by DFT, which in a few left the potential's cell as it was.", "In our tests the cohesive energies of 22 transition metals missed by 0.4 eV per atom on average, and a compound carries its elements' errors in proportion.", "A label such as S1 counts that element's sites, in the structure's order.", "Our list of phases has no other structure of this formula, so none was compared."], "caution": "Some of these results are doubtful; see the notes after them.", "values": {"formation_energy_eV_per_atom": -1.091, "energy_above_hull_meV_per_atom": 68, "cohesive_energy_eV_per_atom": 4.72, "band_gap_eV": 0.41, "gap_is_direct": false, "least_direct_gap_eV": 0.88, "density_g_per_cm3": 4.02, "volume_Å3_per_atom": 23.29, "magnetic_order": "none", "formation_energy_with_spin_orbit_eV_per_atom": -1.088, "band_gap_with_spin_orbit_eV": 0.4, "least_direct_gap_with_spin_orbit_eV": 0.88, "dimensions_of_bonding": 2, "is_polar": true, "nearest_neighbours_Å": {"Sn–S": 2.56, "Zr–S": 2.56}, "neighbours": {"Zr": "6 S (4 at 2.56, 1 at 2.62 and 1 at 2.63 Å) [ZrS₆ octahedron]", "Sn": "6 S (4 at 2.56 and 2 at 2.61 Å) [SnS₆ octahedron]", "S1": "2 Zr at 2.56 Å and 1 Sn at 2.61 Å", "S2": "2 Sn at 2.56 Å and 1 Zr at 2.62 Å", "S3": "2 Sn at 2.56 Å and 1 Zr at 2.63 Å", "S4": "2 Zr at 2.56 Å and 1 Sn at 2.61 Å"}, "shortest_distances_of_other_pairs_Å": {"Zr–Zr": 3.66, "Sn–Sn": 3.66, "Zr–Sn": 3.69}, "lowest_mixture_of_other_formulas": [{"formula": "SnS2", "space_group": "P-3m1", "share_of_atoms": 0.5, "formation_energy_eV_per_atom": -0.521, "structure_is_from": "the Materials Project"}, {"formula": "ZrS2", "space_group": "P-3m1", "share_of_atoms": 0.5, "formation_energy_eV_per_atom": -1.796, "structure_is_from": "the Materials Project"}], "energy_above_that_mixture_meV_per_atom": 68}, "structure": {"cell": {"a": 3.658, "b": 6.422, "c": 11.894}, "sites": [["Zr", "2a", 0, 0.0825, 0], ["Sn", "2a", 0, 0.4186, 0.4997], ["S", "2a", 0, 0.0803, 0.622], ["S", "2a", 0, 0.4213, 0.1222], ["S", "2a", 0, 0.7425, 0.8774], ["S", "2a", 0, 0.7559, 0.3775]], "relaxed_in": "r²SCAN+rVV10", "before_relaxation": {"source": "a calculated one from the Open Quantum Materials Database", "space_group": "Pmn2_1", "cell": {"a": 3.682, "b": 6.47, "c": 12.836}, "sites": [["Zr", "2a", 0, 0.0294, 0], ["Sn", "2a", 0, 0.4719, 0.4973], ["S", "2a", 0, 0.1327, 0.6132], ["S", "2a", 0, 0.3694, 0.1127], ["S", "2a", 0, 0.6909, 0.8839], ["S", "2a", 0, 0.8114, 0.3844]]}}, "notes_on_the_results": {"notes": ["With a gap as narrow as this crystal's, r²SCAN+rVV10 can put the wrong valley lowest, as it does in Ge.", "Through its 6 S, Zr shares edges with 2 Zr and 4 Sn. Through its 6 S, Sn shares edges with 4 Zr and 2 Sn.", "The strongest bonds, judged by their lengths, form layers, and the shortest contact between those is S–S at 3.70 Å.", "The formation energy is relative to ω-Zr (lower in r²SCAN+rVV10 than its usual form), grey Sn and orthorhombic S₈.", "No moments survive from a start with parallel spins.", "The band gap is indirect, from Γ to the zone-boundary point k = (0.5, 0.5, 0.5). The least direct gap lies at Γ. Here k is in the reciprocal axes of the conventional cell.", "In r²SCAN+rVV10, a gap as narrow as this crystal's is often half the real one, or less."]}, "run_times": {"relaxation_and_ground_state": ["The learned potential PET-MAD, first guess at the structure, which DFT may not use (12 atoms): 13 s on 4 vCPUs (AMD EPYC).", "r²SCAN+rVV10 single point, 3 runs (12 atoms): from 11 s (48 k-points) to 28 s (192 k-points) on 4 vCPUs (AMD EPYC), summing to 57 s.", "r²SCAN+rVV10 relaxation, 2 runs (12 atoms): 10 s (150 k-points, 2 steps) and 17 s (64 k-points, 8 steps) on 16 vCPUs (AMD EPYC).", "r²SCAN+rVV10 single point with band energies (12 atoms, 80 k-points, bands at 114 k-points): 22 s on 16 vCPUs (AMD EPYC).", "r²SCAN+rVV10 single point with band energies (12 atoms, 80 k-points, bands at 16 k-points): 18 s on 4 vCPUs (AMD EPYC).", "r²SCAN+rVV10+SOC single point with band energies (12 atoms, 48 k-points, bands at 15 k-points): 15 s on 16 vCPUs (AMD EPYC).", "Together these used 23 vCPU-minutes."]}}